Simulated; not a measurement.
{"formula": "LiYF4", "space_group": "I4_1/a", "property": "an insulator's quasiparticle gap, as photoemission measures it", "method": {"name": "a repeat of G₀W₀, starting from the crystal as relaxed in r²SCAN", "program": "VASP 6.6.1", "settings": {"start": "r²SCAN"}, "as_run": ["G₀W₀ was repeated only on a coarser k-mesh and with the smaller bases, with no estimate of the repeat's own error. The corrections for finer meshes and for the largest basis are our DFT code's in both results, and are unchecked."], "by_quantity": ["band gap, least direct gap: G₀W₀ from r²SCAN"], "the_first_calculation_in_general": "One step of many-body perturbation theory corrects a starting functional's band edges for screened exchange and correlation. Excitons, phonons and spin–orbit coupling, which usually lower absorption edges, are left out. Started from r²SCAN it averaged 0.1 eV above 24 simple solids' measured gaps, and started from HSE06 0.3, scattering by 0.2. From r²SCAN, shallow filled d levels left gaps too narrow, by 1.4 eV in CuCl and 0.5 in ZnO, probably partly because our basis is incomplete. Our DFT code calculates the quasiparticle levels. Our own scripts extrapolate them in plane waves and k-points, interpolate the corrections onto the crystal's denser bands, and for heavy atoms may estimate spin–orbit coupling from its effect in r²SCAN."}, "notes": ["VASP repeated G₀W₀ from r²SCAN on the ground state's structure, with its own PAW files, on 16 k-points. VASP also repeated the runs that extrapolate the basis, up to a cutoff of 165 eV in the screening, on a coarse mesh. The corrections for finer meshes and higher cutoffs are our DFT code's."], "caution": "Some of these results are doubtful; see the notes after them.", "structure": {"origin_choice": 2, "cell": {"a": 5.158, "c": 10.728}, "sites": [["Li", "4a", 0, 0.25, 0.125], ["Y", "4b", 0, 0.25, 0.625], ["F", "16f", 0.1636, 0.0306, 0.7941]], "relaxed_in": "r²SCAN", "starting_structure": "a measured one from the Crystallography Open Database"}, "values": {"band_gap_by_G₀W₀_from_r²SCAN_in_eV": 12.46, "least_direct_gap_by_G₀W₀_from_r²SCAN_in_eV": 12.49, "excess_of_the_least_direct_gap_over_the_band_gap_by_G₀W₀_from_r²SCAN_in_eV": 0.03}, "notes_on_the_results": {"notes": ["Band gap by G₀W₀: 12.46 eV with VASP's runs in place of those of our DFT code, against 12.51 from our DFT code alone. The least direct gap is 12.49 eV, against 12.53.", "G₀W₀ was repeated only on a coarser k-mesh and with the smaller bases, with no estimate of the repeat's own error. The corrections for finer meshes and for the largest basis are our DFT code's in both results, and are unchecked."]}, "run_times": {"this_calculation": ["VASP, G₀W₀@r²SCAN quasiparticle energies with their ground state, 4 runs (12 atoms): from 2.9 min (2×2×2 k-mesh, 384 bands, 105 eV screening cutoff) to 5.3 min (2×2×2 k-mesh, 736 bands, 165 eV screening cutoff) on 16 vCPUs (AMD EPYC), summing to 17 min."]}}